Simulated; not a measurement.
{"formula": "LiBi2PdO6", "space_group": "R3", "property": "band gap", "method": {"name": "HSE06, without phonons or spin–orbit coupling, but for the values that name the coupling", "program": "dft", "known_error": "We have no test on such magnets, and in our tests on 44 magnetic insulators of 3d metals HSE06 missed the measured gap by 0.7 eV on average."}, "notes": ["Whether the gap is direct is judged in the zone of the magnetic cell, which is twice as large as the crystal's primitive cell and folds its bands.", "That is with the moments along c, and is only an estimate, since a magnet's band edges may be other states in the two methods.", "The remaining notes are on the crystal's structure and ground state.", "r²SCAN can choose the wrong magnetic order, or give one to a crystal that really has none."], "structure": {"cell": {"a": 5.553, "c": 14.082}, "sites": [["Li", "3a", 0, 0, 0], ["Bi", "3a", 0, 0, 0.2227], ["Bi", "3a", 0, 0, 0.7359], ["Pd", "3a", 0, 0, 0.5207], ["O", "9b", 0.007, 0.417, 0.7802], ["O", "9b", 0.0299, 0.6172, 0.2746]], "relaxed_in": "r²SCAN", "starting_structure": "a calculated one from the Alexandria database"}, "values": {"band_gap_eV": 1.16, "gap_type": "indirect", "least_direct_gap_eV": 1.22, "band_gap_with_spin_orbit_eV": 1.12, "sizes_of_the_largest_moments_within_atomic_spheres_μB": {"O": 0.18}}, "ground_state": {"method": "r²SCAN", "program": "dft", "energy_above_hull_meV_per_atom": 59, "band_gap_eV": 0.4, "band_gap_with_spin_orbit_eV": 0.36, "magnetic_order": "antiferromagnetic"}, "notes_on_the_results": {"notes": ["The gap with spin–orbit coupling is HSE06's, less the 0.04 eV that the coupling takes from the gap in r²SCAN on this structure.", "The coupling changes the ground state's gap by at most a third, and on average narrows its direct gaps by under a third of the least one, so the bands are taken not to be inverted by it."]}, "run_times": {"this_property": ["HSE06 single point with band energies (20 atoms, 32 k-points, bands at 2 k-points, spin-polarised): 2.2 min on 16 vCPUs (Intel Xeon)."]}}